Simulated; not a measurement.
{"material": "amorphous SiO₂/largely crystalline HfO₂ with an oxide layer of 75% Sn and 25% Ge", "family": "dipole layers between amorphous silica and largely crystalline hafnia", "design": {"dopant": "Sn", "codopant": "Ge", "share": 25}, "added_cations_1e14_per_cm2": {"Ge": 1.81, "Sn": 5.44}, "method": "Learned potentials made this structure. NEP89 quenched the two films, and PET-MAD relaxed them, and then, with every mass set to 25 u, melted the middle of the stack at 5000 K, held it at 3200 K for 4.5 ps, cooled it to 1400 K in 9 ps and then to 100 K, and relaxed it. r²SCAN at 500 eV (PAW, Γ point, dipole correction) then relaxed it for up to 12 steps, towards 0.12 eV/Å. Atoms tagged 0 stayed where the potentials put them, and those tagged 2 moved as one body. The undoped stacks' and crystalline oxides' values were calculated beforehand in the DFT code, with the same PAW files. A threshold shift is the vacuum step of a blank, which is the same stack with a layer of HfO₂, less this stack's.", "check_against_measurements": "This method missed its check: for six elements, differences between mean shifts were 0.32 V off, where 0.25 was allowed and predicting no change gives 0.44. That supports a large change's direction, and not its size. The other quantities are unchecked. No measured shift was compared for Ge. No measured shift was compared for Sn.", "limits": "There is no silicon channel, gate metal or fixed charge, and the layer was put at the interface by hand. The potentials have no explicit long-range electrostatics. PET-MAD's energies favour large dipoles more than r²SCAN's do, so it probably exaggerates differences between layers. The slab's free faces can set its gap. The melt's height is fixed by an assumed volume for each oxide, which the added thickness mostly repeats.", "note": "This is one small glass. Its step scatters from glass to glass by 0.6 to 1.2 V, depending on the layer, so only the mean of many is a prediction. A state's shares are as the DFT code divides it among the atoms, and another division would give other shares.", "zero_of_the_shifts": "The blank only adds HfO₂ to HfO₂, which should shift nothing, yet its vacuum step lies 0.26 ± 0.05 V from that of the stack with no layer, for an unknown cause. So the zero of these shifts is unsure by about that much, and those from the blank were mostly more negative than the measured ones.", "threshold_shift_of_all_cells_V": {"mean": 0.03, "standard_error": 0.074, "cells": 123, "mean_from_the_stack_with_no_layer": 0.295}, "r2SCAN": {"vacuum_step_hafnia_less_silica_eV": -2.071, "slab_gap_eV": 3.453, "highest_filled_state_shares": {"Si": 0.03, "O": 0.96, "Hf": 0.0, "Ge": 0.0, "Sn": 0.01}, "lowest_empty_state_shares": {"Si": 0.02, "O": 0.6, "Hf": 0.11, "Ge": 0.03, "Sn": 0.23}, "threshold_shift_V": -0.011, "largest_force_left_eV_per_angstrom": 0.072, "dopants": {"Ge": {"effective_coordination_number": 3.95, "oxygen_bond_angstrom": 1.765, "share_of_its_oxygens_on_Si": 0.0, "share_of_its_oxygens_on_Hf": 0.62}, "Sn": {"effective_coordination_number": 5.13, "oxygen_bond_angstrom": 2.026, "share_of_its_oxygens_on_Si": 0.42, "share_of_its_oxygens_on_Hf": 0.54}}, "Si_O_Si_bridges": 41, "oxygens_on_one_Si": 14, "O_O_bonds": 0}, "structure_from_the_learned_potentials": {"cell_angstrom": [10.5, 10.5, 29.0], "elements": "Si Si Si O O Si O Si O O O O O Si O Si O Si O O O Si O O Si O O O O O Si Si Si O Si Si O Si O O O O Si O Si O O O O O Si Si O O O Si Si O O O Si O O Si O O O O O O O O Hf O O O Hf O O O O O O O O O O O Hf Hf O O O O Hf O Hf Hf Hf Hf Hf O O O O Hf O Hf O Hf Hf O O O O Hf O O Hf O Hf Hf Hf O O Hf Hf O Hf Hf O O O O Hf O O O O O O O O O Ge O O O O O Sn O Sn O O Sn O O O O O Sn O O Sn Sn Ge O", "tags": "100000100111101010100010000011111100110000011010001111111110111101101000122212212212222111111221112121211212122211211122211221112212212111221221111111111111111111111111", "positions_angstrom": [[3.454, 4.614, 15.194], [4.351, 6.326, 8.673], [2.448, 8.462, 7.824], [2.838, 4.144, 5.984], [7.627, 9.33, 5.126], [5.653, 1.527, 7.574], [5.123, 0.775, 8.9], [7.677, 0.293, 5.821], [6.146, 0.677, 6.254], [9.496, 5.986, 12.0], [5.915, 9.852, 12.852], [3.538, 6.462, 10.106], [5.972, 7.339, 11.994], [7.079, 5.138, 5.926], [7.599, 10.394, 11.092], [1.261, 4.443, 6.234], [1.73, 4.638, 10.317], [0.442, 7.311, 6.175], [4.71, 9.222, 10.564], [1.574, 8.473, 6.441], [0.241, 3.421, 5.433], [9.214, 2.897, 5.749], [4.935, 4.981, 12.368], [8.537, 1.519, 5.09], [8.112, 7.9, 5.756], [5.745, 7.101, 8.515], [7.882, 7.853, 7.377], [10.353, 6.924, 7.626], [9.614, 4.29, 9.892], [10.07, 10.218, 11.838], [10.486, 7.823, 9.053], [9.097, 10.257, 10.499], [6.312, 5.785, 12.317], [0.598, 6.788, 10.114], [7.291, 6.694, 8.366], [4.309, 4.074, 6.663], [2.623, 8.863, 16.435], [6.806, 0.605, 12.32], [3.362, 9.729, 8.172], [4.557, 2.524, 6.975], [8.149, 4.062, 5.365], [8.451, 0.153, 7.238], [8.473, 1.536, 8.107], [9.403, 8.905, 9.652], [4.027, 10.276, 9.532], [7.405, 5.312, 7.518], [1.301, 8.747, 8.91], [3.285, 7.091, 7.738], [7.002, 2.208, 8.177], [9.685, 7.836, 5.322], [5.039, 8.697, 12.094], [8.749, 5.418, 10.701], [8.307, 6.579, 9.614], [1.922, 6.426, 12.245], [1.496, 1.262, 12.341], [0.56, 0.145, 13.048], [2.069, 1.748, 10.874], [9.152, 1.061, 9.511], [2.785, 0.442, 10.293], [4.376, 4.826, 8.097], [2.003, 6.163, 10.69], [8.51, 8.943, 16.624], [3.204, 2.829, 11.154], [0.645, 3.913, 9.391], [0.984, 4.418, 7.854], [0.997, 2.354, 9.796], [8.81, 1.565, 16.505], [9.368, 2.627, 7.347], [2.242, 4.312, 16.287], [7.318, 6.586, 5.192], [1.026, 5.926, 5.596], [5.529, 4.662, 5.737], [1.144, 9.925, 19.805], [3.816, 6.386, 22.088], [6.304, 1.139, 23.847], [3.816, 9.885, 22.089], [6.034, 2.747, 19.627], [6.346, 6.386, 21.89], [1.099, 6.382, 21.911], [5.342, 4.587, 20.182], [6.303, 4.637, 23.844], [3.504, 1.132, 23.907], [6.465, 1.966, 17.746], [8.743, 8.133, 23.91], [1.058, 4.632, 23.867], [6.303, 8.142, 23.84], [9.073, 2.879, 22.095], [0.312, 9.732, 17.882], [6.338, 9.678, 19.81], [3.376, 4.872, 18.081], [2.643, 5.174, 19.851], [10.376, 4.803, 20.295], [6.238, 7.389, 15.852], [6.345, 9.892, 21.886], [2.355, 6.383, 23.49], [1.864, 6.232, 17.718], [1.13, 6.425, 19.7], [1.185, 10.168, 16.063], [10.191, 1.13, 22.39], [8.959, 2.355, 14.584], [7.596, 9.884, 23.475], [2.326, 8.207, 19.526], [1.1, 9.884, 21.909], [7.866, 1.374, 13.298], [9.852, 4.063, 14.269], [2.355, 2.881, 23.49], [7.101, 5.593, 13.762], [10.188, 4.63, 22.393], [5.076, 8.109, 20.225], [7.596, 6.383, 23.477], [2.355, 9.883, 23.491], [9.072, 9.881, 22.093], [2.875, 0.156, 18.97], [4.126, 2.87, 18.439], [6.348, 2.882, 21.887], [10.303, 2.987, 19.572], [5.402, 1.001, 20.25], [8.011, 10.253, 18.867], [7.596, 2.88, 23.476], [3.503, 8.133, 23.906], [4.934, 4.635, 22.371], [0.298, 5.492, 16.583], [6.071, 6.368, 19.556], [1.1, 2.877, 21.908], [3.819, 2.884, 22.091], [9.168, 8.385, 18.442], [3.708, 8.511, 18.077], [10.064, 6.646, 18.165], [4.933, 8.137, 22.369], [4.936, 1.135, 22.37], [6.67, 10.094, 15.298], [1.059, 8.134, 23.867], [8.742, 4.63, 23.908], [10.344, 8.299, 20.209], [10.189, 8.133, 22.392], [4.548, 6.614, 18.202], [10.443, 1.042, 20.248], [7.508, 7.776, 19.42], [1.06, 1.134, 23.867], [8.746, 1.129, 23.909], [1.276, 9.396, 13.947], [9.073, 6.382, 22.098], [3.502, 4.634, 23.905], [7.414, 3.548, 15.552], [2.822, 1.721, 18.133], [1.565, 2.745, 18.738], [5.765, 1.779, 11.898], [5.4, 9.646, 18.018], [4.768, 4.686, 16.213], [8.142, 2.939, 19.448], [9.24, 6.062, 13.93], [9.967, 3.865, 17.622], [4.501, 3.111, 12.507], [10.472, 0.845, 14.438], [8.501, 8.002, 13.943], [8.032, 3.329, 17.444], [3.378, 6.116, 14.649], [3.725, 8.51, 12.984], [8.779, 5.898, 15.928], [7.246, 4.997, 11.22], [6.906, 5.054, 17.946], [2.252, 7.487, 13.811], [0.595, 6.658, 14.841], [2.273, 1.193, 16.538], [6.658, 5.459, 15.844], [7.295, 0.264, 17.027], [7.446, 8.494, 15.21], [3.587, 3.332, 14.218]]}, "structure_after_r2SCAN": {"cell_angstrom": [10.5, 10.5, 29.0], "elements": "Si Si Si O O Si O Si O O O O O Si O Si O Si O O O Si O O Si O O O O O Si Si Si O Si Si O Si O O O O Si O Si O O O O O Si Si O O O Si Si O O O Si O O Si O O O O O O O O Hf O O O Hf O O O O O O O O O O O Hf Hf O O O O Hf O Hf Hf Hf Hf Hf O O O O Hf O Hf O Hf Hf O O O O Hf O O Hf O Hf Hf Hf O O Hf Hf O Hf Hf O O O O Hf O O O O O O O O O Ge O O O O O Sn O Sn O O Sn O O O O O Sn O O Sn Sn Ge O", "tags": "100000100111101010100010000011111100110000011010001111111110111101101000122212212212222111111221112121211212122211211122211221112212212111221221111111111111111111111111", "positions_angstrom": [[3.487, 4.366, 14.983], [4.351, 6.326, 8.673], [2.448, 8.462, 7.824], [2.838, 4.144, 5.984], [7.627, 9.33, 5.126], [5.653, 1.527, 7.574], [5.127, 0.765, 8.902], [7.677, 0.293, 5.821], [6.146, 0.677, 6.254], [9.527, 5.742, 11.921], [6.202, 9.519, 12.764], [3.502, 6.406, 10.095], [5.977, 7.122, 11.718], [7.079, 5.138, 5.926], [7.642, 10.338, 10.951], [1.261, 4.443, 6.234], [1.666, 4.583, 10.436], [0.442, 7.311, 6.175], [4.76, 9.159, 10.53], [1.574, 8.473, 6.441], [0.241, 3.421, 5.433], [9.214, 2.897, 5.749], [4.995, 4.768, 12.29], [8.537, 1.519, 5.09], [8.112, 7.9, 5.756], [5.745, 7.101, 8.515], [7.882, 7.853, 7.377], [10.353, 6.924, 7.626], [9.619, 4.166, 9.792], [10.142, 10.192, 11.688], [10.504, 7.786, 9.035], [9.141, 10.229, 10.386], [6.342, 5.603, 12.127], [0.552, 6.684, 10.051], [7.291, 6.694, 8.366], [4.309, 4.074, 6.663], [2.584, 8.566, 15.949], [6.903, 0.421, 12.263], [3.362, 9.729, 8.172], [4.557, 2.524, 6.975], [8.149, 4.062, 5.365], [8.451, 0.153, 7.238], [8.473, 1.536, 8.107], [9.406, 8.87, 9.556], [4.06, 10.234, 9.529], [7.405, 5.312, 7.518], [1.338, 8.691, 8.956], [3.285, 7.091, 7.738], [7.002, 2.208, 8.177], [9.685, 7.836, 5.322], [5.146, 8.515, 11.992], [8.762, 5.288, 10.587], [8.308, 6.533, 9.611], [1.853, 6.647, 12.186], [1.484, 1.374, 12.218], [0.636, 0.151, 12.861], [2.132, 1.725, 10.739], [9.213, 1.075, 9.476], [2.809, 0.33, 10.343], [4.376, 4.826, 8.097], [1.966, 6.143, 10.698], [8.397, 8.858, 16.303], [3.338, 2.763, 10.898], [0.683, 3.878, 9.366], [0.984, 4.418, 7.854], [1.089, 2.309, 9.638], [8.841, 1.485, 16.281], [9.368, 2.627, 7.347], [2.299, 4.039, 16.088], [7.318, 6.586, 5.192], [1.026, 5.926, 5.596], [5.529, 4.662, 5.737], [1.071, 9.73, 19.468], [3.756, 6.196, 21.754], [6.243, 0.95, 23.514], [3.756, 9.696, 21.756], [5.967, 2.556, 19.332], [6.285, 6.196, 21.557], [1.038, 6.192, 21.578], [5.26, 4.41, 19.824], [6.242, 4.447, 23.511], [3.444, 0.942, 23.574], [6.439, 1.867, 17.437], [8.683, 7.944, 23.577], [0.998, 4.443, 23.534], [6.243, 7.952, 23.507], [9.012, 2.689, 21.762], [0.268, 9.528, 17.531], [6.273, 9.488, 19.463], [3.393, 4.697, 17.835], [2.561, 4.933, 19.561], [10.32, 4.611, 19.98], [6.13, 7.335, 15.461], [6.285, 9.703, 21.553], [2.295, 6.193, 23.157], [1.88, 6.023, 17.405], [1.081, 6.227, 19.362], [1.157, 10.026, 15.738], [10.13, 0.941, 22.057], [9.05, 2.335, 14.443], [7.536, 9.694, 23.142], [2.268, 8.009, 19.19], [1.039, 9.694, 21.576], [7.959, 1.293, 13.165], [10.059, 4.069, 14.438], [2.294, 2.692, 23.157], [7.17, 5.532, 13.546], [10.127, 4.441, 22.06], [5.036, 7.918, 19.927], [7.536, 6.194, 23.144], [2.294, 9.693, 23.158], [9.012, 9.692, 21.76], [2.81, -0.084, 18.599], [4.074, 2.659, 18.152], [6.287, 2.692, 21.554], [10.261, 2.783, 19.281], [5.332, 0.81, 19.921], [7.968, 10.108, 18.587], [7.535, 2.69, 23.143], [3.443, 7.943, 23.573], [4.874, 4.446, 22.038], [0.305, 5.251, 16.231], [6.05, 6.207, 19.272], [1.04, 2.687, 21.575], [3.758, 2.694, 21.758], [9.125, 8.155, 18.052], [3.631, 8.299, 17.717], [10.074, 6.456, 17.847], [4.873, 7.947, 22.036], [4.875, 0.946, 22.037], [6.558, 10.117, 15.087], [0.999, 7.945, 23.534], [8.682, 4.44, 23.575], [10.27, 8.124, 19.859], [10.128, 7.944, 22.059], [4.53, 6.459, 17.91], [10.362, 0.831, 19.936], [7.468, 7.62, 19.078], [0.999, 0.945, 23.534], [8.685, 0.94, 23.576], [1.387, 9.405, 13.68], [9.013, 6.193, 21.765], [3.442, 4.445, 23.572], [7.457, 3.488, 15.296], [2.796, 1.508, 17.797], [1.473, 2.426, 18.412], [5.691, 1.434, 11.919], [5.293, 9.434, 17.721], [4.827, 4.521, 15.957], [8.074, 2.8, 19.176], [9.272, 6.178, 13.779], [9.932, 3.729, 17.379], [4.542, 2.905, 12.354], [10.511, 0.768, 14.282], [8.476, 8.049, 13.675], [7.983, 3.279, 17.208], [3.31, 5.838, 14.414], [3.94, 8.367, 13.023], [8.716, 5.927, 15.717], [7.267, 4.789, 11.052], [6.906, 5.01, 17.663], [2.384, 7.476, 13.854], [0.58, 6.709, 14.716], [2.339, 0.964, 16.19], [6.653, 5.417, 15.568], [7.336, 0.191, 16.769], [7.293, 8.51, 14.858], [3.62, 3.054, 14.05]]}, "run_times": ["melt and quench of 2 cells with the learned potential PET-MAD, 64 runs (168 atoms): 3,478 to 8,667 s each on 4 vCPUs (AMD EPYC).", "r²SCAN relaxation, 128 runs (168 atoms): 98 to 833 s each on 16 vCPUs (AMD EPYC, Intel Xeon).", "HSE06 single point, 4 runs (168 atoms): 520 to 907 s each on 16 vCPUs (AMD EPYC, Intel Xeon)."]}